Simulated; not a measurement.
{"formula": "Ni3N", "space_group": "P6_322", "property": "lattice thermal conductivity", "of": {"temperature_K": 600}, "method": {"name": "the phonons' Boltzmann equation with three-phonon, four-phonon and isotope scattering but none by electrons, and wave-like tunnelling between branches, on forces from r²SCAN", "program": "The DFT code, phono3py 4.13 and FourPhonon 1.3, with our own scripts for the force constants", "known_error": "In our tests near 300 K, some in PBEsol, crystals that were too anharmonic for this method or had imaginary modes came out at 0.3 to 4 times the measured value."}, "notes": ["In r²SCAN the crystal has no gap, or one of under 0.1 eV. Heat that electrons carry, which is most of a good metal's, is left out, and so is their scattering of phonons. In our test, InAs, InSb and black phosphorus, whose calculated gaps are under 0.1 eV, came within 13% of their measured conductivities. Cu, TiC and θ-TaN came within 15% of the lattice's part in published calculations that have that scattering, but W was 4 times as high. Al was about 2 to 3.5 times as high as published even without it.", "The supercells' electrons are smeared by 0.2 eV, which weakens any anomaly that comes from the Fermi surface.", "Wavevectors q are in the reciprocal axes of the conventional cell."], "caution": "Some of these results are doubtful; see the notes after them.", "structure": {"cell": {"a": 4.573, "c": 4.238}, "sites": [["Ni", "6g", 0.329, 0, 0], ["N", "2c", "1/3", "2/3", 0.25]], "relaxed_in": "r²SCAN", "starting_structure": "a calculated one from the Materials Project"}, "values": {"conductivity_W_per_m_K": null}, "ground_state": {"method": "r²SCAN", "program": "dft", "energy_above_hull_meV_per_atom": 31, "magnetic_order": "none"}, "notes_on_the_results": {"notes": ["The conductivity isn't settled at 600 K, since in displacements as large as thermal motion's the cubic forces are 32.2% of the harmonic ones, and we trust this perturbation theory only up to 30%. The fitted force constants give no imaginary phonon.", "The solution itself came to 3.02 W/(m K), as a mean over directions. That and the figures below may be far off, and count as no values. In our tests, crystals that were too anharmonic mostly came out at 0.4 to 0.9 times their measured conductivities, but CuI at 4 times. The force constants were fitted to the forces in 108 randomly displaced supercells, without the long-range forces of Born charges, which need a gap.", "By direction, the solution came to 2.71 W/(m K) in the plane of a and b, and 3.64 along c.", "The heat capacity is 4.10 MJ/(m³ K). In displacements as large as classical thermal motion's, the cubic forces are 32% of the harmonic ones. The strongest bonds set that figure, which says little of a loosely held atom. Over all the modes, most of which carry little heat, the phonons' widths are on average 2.8% of their frequencies, and would be 1.4% without four-phonon scattering. Four-phonon collisions make 21% of the scattering of those that carry the heat.", "Half of the heat is carried by phonons below 96 cm⁻¹, and nine tenths below 195, in a spectrum that reaches 622 and whose widest gap runs from 328 to 524. Half is carried by free paths of over 5.3 nm, in modes that hold 1.9% of the heat capacity. Half is carried by phonons that are faster than 2.5 km/s, and half by those that live longer than 2.2 ps. These medians follow whichever modes still carry the heat, so more scattering can raise them.", "By frequency, in steps of 50 cm⁻¹ from zero, the shares of the heat are 20, 35, 21, 15, 3 and 3%, with 3% above 300. By branch, counted from the lowest at each wavevector, the first 6 carry 20, 20, 29, 3, 1 and 3%, and the other 18 together 22%.", "These are the 8 modes with the largest shares of the heat on this mesh of 1,331 wavevectors, each with its number of equivalent wavevectors, its frequency, speed and lifetime, and their joint share: branch 3 at q = (1/11, 0, 0), ×6, 47 cm⁻¹, 6.0 km/s, 8.7 ps, 5.1%; branch 3 at q = (1/11, 0, 1/11), ×12, 65 cm⁻¹, 5.8 km/s, 4.9 ps, 4.7%; branch 3 at q = (0, 0, 1/11), ×2, 43 cm⁻¹, 5.9 km/s, 14 ps, 2.7%; branch 1 at q = (1/11, 0, 1/11), ×12, 30 cm⁻¹, 2.9 km/s, 9.4 ps, 2.1%; branch 1 at q = (1/11, 0, 0), ×6, 23 cm⁻¹, 3.0 km/s, 15 ps, 2.1%; branch 3 at q = (1/11, 1/11, 1/11), ×12, 90 cm⁻¹, 5.1 km/s, 3.4 ps, 2.0%; branch 3 at q = (1/11, 0, 2/11), ×12, 96 cm⁻¹, 5.0 km/s, 3.2 ps, 1.8%; branch 2 at q = (1/11, 0, 1/11), ×12, 33 cm⁻¹, 3.1 km/s, 6.2 ps, 1.7%. The modes nearest Γ also stand for the longer waves that the mesh misses, so their shares, and those of the lowest frequencies, depend on the mesh. The four-phonon rates are sampled at random, so the lifetime and share of a mode that is scattered mostly that way can be far off.", "It would be 42% higher without four-phonon scattering, 1% higher with one isotope of each element, and 1% higher by relaxation times. Tunnelling between modes gives 12% of it, or 0.35 W/(m K), which is left out of the shares of the heat above. Tunnelling isn't calculated again for any figure in grains, with one isotope or without four-phonon scattering. Our own correction for the longest sound waves, which phono3py's mesh samples poorly, gives 8% of the conductivity. In grains of 100 nm, whose walls scatter every phonon, it is 2.71 W/(m K), or 90% as much.", "A separate calculation of its harmonic spectrum, by frozen waves, found no imaginary mode at its own wavevectors."]}, "run_times": {"this_property": ["Drawing of randomly displaced supercells: 1 s on 4 vCPUs (Intel Xeon).", "r²SCAN single point, 112 runs: from 34 s (24 atoms, 72 k-points) to 5.2 min (40 atoms, 128 k-points) on 16 vCPUs, summing to 3.3 h.", "phono3py and FourPhonon, phonon Boltzmann transport with three-phonon scattering and randomly sampled four-phonon processes, after a fit of force constants to given forces (8 atoms, 1,331 three-phonon q-points): 3.2 min on 16 vCPUs (AMD EPYC).", "Together these used 54 vCPU-hours."]}}